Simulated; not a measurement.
{"formula": "Y2O2(CN2)", "space_group": "P-3m1", "property": "vacancy", "of": {"defect": "N vacancy", "charge": 0}, "method": {"name": "r²SCAN supercell, relaxed in a fixed cell", "program": "our DFT code", "known_error": "In 25 pure metals the vacancy's energy was 0.3 eV from the measured one on average and up to 1.1 eV off, and five vacancies other than O's in compounds with a gap were 0.2 to 1.1 eV too low; no alloy or metallic compound was checked, and of magnetic compounds only two oxides, whose O vacancies were 0.3 and 0.9 eV too high."}, "notes": ["It is in a supercell of 63 atoms that repeats every 10.4 Å.", "In the compound the chemical potential of N is at most its element's, and wherever it is lower, the vacancy costs less by as much.", "Only the neutral defect was calculated, though in a crystal with a gap a charged one may cost less.", "The remaining notes are on the crystal's structure and ground state.", "The gap in r²SCAN is typically 20 to 30% too narrow, by our tests."], "structure": {"cell": {"a": 3.708, "c": 8.18}, "sites": [["Y", "2d", "1/3", "2/3", 0.3226], ["C", "1a", 0, 0, 0], ["O", "2d", "1/3", "2/3", 0.6033], ["N", "2c", 0, 0, 0.15]], "relaxed_in": "r²SCAN", "starting_structure": "a calculated one from the Materials Project"}, "values": {"formation_energy_with_its_atom_put_in_its_element_eV": 3.94, "the_same_with_no_atom_moved_eV": 4.34, "element_as": "N₂ molecules", "change_of_net_moment_muB": 1.0}, "ground_state": {"method": "r²SCAN", "program": "our DFT code", "energy_above_hull_meV_per_atom": 0, "magnetic_order": "none"}, "repeats": [{"of": "a vacancy", "report": ["Vacancy of N, by VASP in r²SCAN, with the atoms where our DFT code left them: 3.94 eV, against N₂ molecules. It has a moment of 1.00 μB.", "It ran on the relaxation's k-points, where it gave 3.94 eV, and takes the first calculation's correction for finer ones. Its own bands weren't checked for crowding by electrons or holes.", "The repeat keeps the first calculation's atoms and supercell, so it doesn't show whether a lower form was missed, or test the supercell's size."]}], "notes_on_the_results": {"notes": ["Relaxing moves the nearest atom, C, by 0.40 Å inwards.", "The crystal's gap in r²SCAN is 4.37 eV, and the vacancy leaves 1.0 electrons in it, about 4.0 eV above the valence band, and 1.0 empty states in it, about 4.0 eV above the valence band.", "A learned potential (PET-OMat) gave DFT its first guess, and found no other low minimum by pushing the atoms around this vacancy. From the undistorted crystal, DFT reached the same energy."]}, "run_times": {"this_property": ["The learned potential PET-OMat, relaxations of a supercell with a vacancy (62 atoms, 1 defect position): 90 s on 16 vCPUs (AMD EPYC).", "Our DFT code, r²SCAN relaxation in a fixed cell, 5 runs (9 k-points): from 11 s (63 atoms, 5 steps) to 31 s (62 atoms, spin-polarised, 5 steps) on 16 vCPUs (AMD EPYC), summing to 1.9 min.", "Our DFT code, r²SCAN single point, 6 runs (62 atoms, spin-polarised): from 13 s (9 k-points) to 25 s (3×3×3 k-mesh) on 16 vCPUs, summing to 1.8 min.", "Our DFT code, r²SCAN single point, 2 runs (7 atoms): 5 s (81 k-points) and 5 s (243 k-points) on 4 vCPUs (AMD EPYC).", "Together these used 83 vCPU-minutes.", "Its runs, timed or not, include those on the perfect crystal, but not any shared ones behind its element's energy."]}}